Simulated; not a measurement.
{"step": "N2O* → NO* + N*", "covered_by": "dmbd*, 2 in the cell, or 1.3 a nm²", "abbreviations": {"dmbd": "2,3-dimethylbutadiene, C6H10"}, "face": "Ru(0001)", "about": "Part of a network of reactions for the thermal atomic layer deposition of Ru on itself. The slab was cut from the crystal at rev-vdW-DF2's lattice (a = 2.711, c = 4.276 Å), and is 6.4 Å thick, with its lowest 50% of atoms held. In rev-vdW-DF2's tests of this slab with Cl, CO and an adatom, a finer k-mesh than the energies' moved an energy of adsorption by up to 0.01 eV (0.5%), a wider cell (where the site was the same) by 0.01 eV (0.6%), and more held layers by 0.07 eV (3.3%), where the percentages are of those energies' mean size.", "method": "Plane-wave PAW DFT in our DFT code. rev-vdW-DF2 made the structures and vibrations, from starts that learned potentials proposed, and r²SCAN+rVV10, optB88-vdW and RPBE are single points on those structures. optB88-vdW is close kin to rev-vdW-DF2, so their agreement shows little. RPBE has no dispersion, so it binds large fragments too weakly, to the slab and to each other. A star marks what is adsorbed. Energies are electronic, with no zero-point energy unless they say so. PET-MAD ran with D3 dispersion. The slab is Ru100, with its lowest 50 atoms held, in a cell of 1.59 nm² by 25 Å, with a dipole correction. Its k-mesh is 2×2 shifted for structures and 3×3 shifted for energies, which are extrapolated from a Gaussian smearing of 0.2 eV. Each energy had a search for lower electronic states. rev-vdW-DF2's also tested for a magnet, and the other methods have spin only where it found one. In a bond or a structure the slab's atoms are marked (s) and the layer's (l), and z is from the slab's highest atom under the layer alone. Atoms count as bonded within 1.22 times the sum of their covalent radii plus 0.1 Å, and hollows of different stacking aren't told apart. Wavenumbers are with the slab held still, so by the reduced mass the stretch of a bond to one of its atoms is too low, by up to about half where that atom is much the lighter. The layer is held still too, so the stretch of a heavy atom's bond to one of its light atoms can be several times too low. The layer's copies are spectators, and whatever the equation names is added to them. Every structure has that same count, which stay whole on the slab but are arranged anew, and its energy is taken against the layer alone, as its own search arranged it, which needn't be the lowest way. What is added can squeeze the spectators into the rest of a small cell, which can cost more than on a wide face at this coverage. Only a metal atom that is added, bare or in a complex, may bond to spectators, and not if one of its ligands is their like. Any other bond to one counts as another species, and so as another step. Whether such a layer would form, or last at a process's temperature, isn't tested here. Each reactant and product is at its lowest found, in a cell of its own with the whole layer. But N2O* was sought by landing the free molecule, so a lower form may lie behind a barrier. A path may pass through such a form, and the values still count from the given one.", "the_layer_alone_in_rev-vdW-DF2": {"copies_by_their_bonds": {"C to 1 Ru (×2); C to 2 Ru; C to 3 Ru; H to 1 Ru (×2)": 1, "C to 1 Ru (×3); C to 3 Ru": 1}}, "search": "The learned potential PET-MAD began 18 scans and 40 guesses with the bonds half made, tried tops in 64 further arrangements of the spectators, and refined the lowest. DFT tried 3 of its lowest paths, and a lower one may exist. Moves between sites, of the spectators too, are taken to be faster than the step.", "known_errors": ["Against 15 barriers of small molecules on Ru, Rh, Ir and NiAl, derived from measurements (three are those of functionals that match molecular beams, one of them RPBE), the mean absolute error was 0.41 eV (46% of the mean size) in rev-vdW-DF2, 0.50 (55%) in r²SCAN+rVV10, 0.35 (39%) in optB88-vdW and 0.16 (18%) in RPBE. On average rev-vdW-DF2 put the 7 from the gas 0.56 eV (77%) too low, the 5 splittings on the surface 0.29 eV (31%) too low and the 3 recombinations 0.28 eV (22%) too high. In rev-vdW-DF2, 29 differences between them of over 0.2 eV (0.87 on average) were 58% off, and 86% had the right sign. So rev-vdW-DF2 missed our pass mark (0.2 eV and 25%, with differences under 50% off and 85% right in sign). RPBE met it. Trends between faces are barely tested. No measured case had a halogen, a precursor or a large ligand, or was on Mo or a silicide.", "That check is of clean faces. Among spectators only two values were checked, water's binding among O on Ru and CO's barrier to burning among O on Rh (with 0.44 of a layer, against the measured 0.5), and the mean absolute error was 0.18 eV (20% of the mean size) in rev-vdW-DF2, 0.33 (37%) in r²SCAN+rVV10, 0.18 (21%) in optB88-vdW and 0.27 (30%) in RPBE. These are too few for a pass.", "A lower arrangement may exist. A fragment that is no step's reactant has seldom had such a start.", "Of 161 random states and tops on covered faces, a search twice as long from another seed found one lower by over 0.1 eV for 29 (18%), by 1.12 eV at most, and only a higher one for 25. It found one for 1 of the 2 that had none.", "In 14 random cases with no spin in the narrower cells, VASP's r²SCAN+rVV10 gave the saddles' heights over their two ends within 0.008 eV of this program's on average (1.0% of their mean size), and 0.04 eV at worst."], "outcome": "The top is a saddle that was converged on DFT's forces, with a negative curvature along its mode. DFT relaxations from its two sides gave the structures before and after it. Those could stop at 0.05 eV/Å, so either may be a shelf and no true minimum.", "top_above_the_reactants_eV": {"covered": {"RPBE": 0.02}}, "top_above_the_free_molecule_eV": {"covered": {"rev-vdW-DF2": -1.36, "r²SCAN+rVV10": -1.55, "optB88-vdW": -1.34, "RPBE": -0.21, "range": "1.34 eV, 120% of their mean size (0.21 eV without RPBE)", "signs": "agree"}, "clean": {"rev-vdW-DF2": -1.18, "r²SCAN+rVV10": -1.37, "optB88-vdW": -1.15, "RPBE": -0.15}}, "top_above_the_products_eV": {"covered": {"rev-vdW-DF2": 2.23, "r²SCAN+rVV10": 2.32, "optB88-vdW": 2.23, "RPBE": 2.26, "range": "0.09 eV, 4% of their mean size (0.09 eV without RPBE)"}, "clean": {"rev-vdW-DF2": 2.23, "r²SCAN+rVV10": 2.34, "optB88-vdW": 2.22, "RPBE": 2.25}}, "reaction_energy_eV": {"covered": {"rev-vdW-DF2": -2.22, "r²SCAN+rVV10": -2.33, "optB88-vdW": -2.29, "RPBE": -2.24, "range": "0.11 eV, 5% of their mean size (0.11 eV without RPBE)", "signs": "agree"}}, "rise_of_the_top_from_the_clean_face_eV": {"rev-vdW-DF2": -0.18, "r²SCAN+rVV10": -0.18, "optB88-vdW": -0.19, "RPBE": -0.06, "range": "0.13 eV, 85% of their mean size (0.01 eV without RPBE)", "signs": "agree"}, "entrance": "PET-MAD pressed the molecule through the layer onto the slab and lifted it off in several ways, and DFT relaxed only the highest point of the lowest one or two, with the height of its centre held and springs that keep its bonds from stretching far, which can raise it. A point whose layer then moved by over 0.8 Å is passed over, so the easiest way in may be lower. It lay 5.9 Å from the slab, and at -0.08 eV against the free molecule in rev-vdW-DF2. So no clear barrier over the gas was seen, but the potential may hide one further in.", "rates": {"about": "By transition-state theory, at kT/h over the highest in free energy of the top and the two sides, with no tunnelling, diffusion or count of equivalent paths. Where two fragments meet, a constant is per site, and is to be multiplied by both coverages. The adsorbate's atoms vibrate harmonically on a rigid slab, with imaginary modes and those under 50 cm⁻¹ raised to that, which understates the entropy of what is loosely bound. They leave out the layer's own vibrations and the entropy of its arrangements.", "°C": [200, 300, 400], "forward": {"rev-vdW-DF2_zero_point_change_to_the_top_eV": -0.02, "rev-vdW-DF2_prefactor_over_the_top_at_300_°C_per_s": "6.0e+12", "log10_rate_constant_per_s": {"rev-vdW-DF2": [12.9, 12.9, 12.9], "r²SCAN+rVV10": [13.0, 13.0, 13.0], "optB88-vdW": [13.0, 13.1, 13.1], "RPBE": [12.8, 12.8, 12.9], "range": [0.2, 0.3, 0.2], "range_without_RPBE": [0.1, 0.2, 0.2]}}, "backward": {"rev-vdW-DF2_zero_point_change_to_the_top_eV": -0.03, "rev-vdW-DF2_prefactor_over_the_top_at_300_°C_per_s": "4.7e+12", "log10_rate_constant_per_s": {"rev-vdW-DF2": [-10.7, -6.6, -3.7], "r²SCAN+rVV10": [-11.8, -7.5, -4.4], "optB88-vdW": [-11.4, -7.1, -4.1], "RPBE": [-11.1, -6.9, -4.0], "range": [1.1, 0.9, 0.7], "range_without_RPBE": [1.1, 0.9, 0.7]}}, "from_the_gas": {"about": "Of an ideal gas that is trapped at every collision, and then either leaves or takes this step, on 15 sites a nm². It assumes a free way to where the path begins, which may be a ready hole in the layer, so the real chance may be orders of magnitude lower.", "collisions_per_site_and_s_at_10_Pa": [12000.0, 11000.0, 10000.0], "log10_chance_per_collision_if_the_way_in_is_free": {"rev-vdW-DF2": [0.0, 0.0, 0.0], "r²SCAN+rVV10": [0.0, 0.0, 0.0], "optB88-vdW": [0.0, 0.0, 0.0], "RPBE": [-1.6, -1.9, -2.2], "range": [1.6, 1.9, 2.2], "range_without_RPBE": [0.0, 0.0, 0.0]}}}, "in_rev-vdW-DF2": {"apart": {"N2O*": "N to 3 Ru; N to 1 Ru; O to 1 Ru", "N*": "N to 3 Ru", "NO*": "N to 3 Ru"}, "along_the_path": {"before": {"eV_against_the_top_on_the_structures_mesh": -0.09, "parting_N1–N2_Å": 1.38, "bonded": "N to 3 Ru; N to 1 Ru; O to 1 Ru"}, "top": {"eV_against_the_top_on_the_structures_mesh": 0.0, "parting_N1–N2_Å": 1.65, "bonded": "N to 3 Ru; N to 1 Ru; O to 1 Ru"}, "after": {"eV_against_the_top_on_the_structures_mesh": -1.65, "parting_N1–N2_Å": 2.85, "bonded": "N to 3 Ru (×2)"}}, "at_the_top": {"bonds_to_the_slab_Å": {"N1–Ru(s)": [1.95, 2.02, 2.04], "N2–Ru(s)": [2.08], "O3–Ru(s)": [2.14]}, "own_bonds_Å": {"N1–N2": 1.65, "N2–O3": 1.3}, "bader_charge_e": -1.28, "bader_charges_e": {"N1": -0.71, "N2": 0.01, "O3": -0.57}, "work_function_eV": {"the_layer_alone": 4.05, "with_it": 4.25}, "wavenumbers_cm-1": "331i 194 224 333 397 463 499 623 1024", "to_the_nearest_spectators_Å": ["N2–H(l) 2.42", "O3–H(l) 2.68"], "structure_Å": "N1 0.00 0.00 1.10; N2 -0.46 1.37 1.89; O3 -1.75 1.45 1.93; Ru(s) -1.31 -0.82 -0.09; Ru(s) 1.50 -0.76 -0.02; Ru(s) 0.12 1.65 -0.09; Ru(s) -2.57 1.58 -0.04; H(l) 1.67 1.20 3.03; H(l) -1.54 4.11 1.80"}}, "notes": ["Some of the clean face's values are from a cell of another width.", "Where a top lies below the reactants or the products, the barrier is only the rise to the higher of those."], "run_times": ["a search for a fragment's layers with the learned potential PET-MAD (212 atoms): 4,407 s on 16 vCPUs (AMD EPYC).", "anneals by molecular dynamics, and relaxations with a learned potential, and not DFT (132 atoms): 113 s on one shared H100.", "relaxations with a learned potential, and not DFT (132 atoms): 1 s on one shared H100.", "rev-vdW-DF2 relaxation of a slab in our DFT code, 4 runs (132 atoms): 158 to 423 s each on 16 vCPUs (AMD EPYC).", "a run of our DFT code that needed more memory (132 atoms): 815 s on 16 vCPUs (AMD EPYC).", "rev-vdW-DF2 single point on a slab in our DFT code, with a search for lower electronic states (132 atoms): 463 s on 32 vCPUs (AMD EPYC).", "a search for a fragment's poses with the learned potential PET-MAD (103 atoms): 631 s on 16 vCPUs (AMD EPYC).", "a search for a step's saddles with the learned potential PET-MAD, 2 runs (103 to 135 atoms): 449 to 922 s each on 16 vCPUs (AMD EPYC, Intel Xeon).", "a search for a fragment's poses among spectators with the learned potential PET-MAD (135 atoms): 1,107 s on 16 vCPUs (Intel Xeon).", "rev-vdW-DF2 search for a saddle and its ends in our DFT code, with the learned potential PET-MAD choosing the steps (135 atoms): 2,494 s on 16 vCPUs (AMD EPYC).", "r²SCAN+rVV10 single point on a slab in our DFT code, with a search for lower electronic states, 2 runs (132 to 135 atoms): 349 to 417 s each on 16 vCPUs (AMD EPYC).", "optB88-vdW single point on a slab in our DFT code, with a search for lower electronic states, 2 runs (132 to 135 atoms): 102 to 170 s each on 16 vCPUs (AMD EPYC).", "RPBE single point on a slab in our DFT code, with a search for lower electronic states, 2 runs (132 to 135 atoms): 103 to 105 s each on 16 vCPUs (AMD EPYC).", "rev-vdW-DF2 single point on a slab in our DFT code, with a search for lower electronic states, 2 runs (132 to 135 atoms): 83 to 1,079 s each on 16 vCPUs (AMD EPYC).", "rev-vdW-DF2 force constants of an adsorbate by finite differences in our DFT code (135 atoms): 707 s on 16 vCPUs (AMD EPYC)."]}